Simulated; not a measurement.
{"title": "A matched pair for the selective deposition of Mo: MoOCl₄, with no inhibitor, on O-covered Ru and on SiO₂", "precursor": "MoOCl₄ [tetrachlorooxomolybdenum]", "co-reactant": "H₂ [hydrogen]", "series": ["Selective deposition: MoOCl₄ [tetrachlorooxomolybdenum], with no inhibitor, on two surfaces. The first is each member in turn, and the second is amorphous SiO₂ with 4.1 OH per nm²", "Selective deposition: each precursor, with no inhibitor, on two surfaces. The first is Ru(0001), with a quarter layer of O in hcp hollows (2×2), and the second is amorphous SiO₂ with 4.1 OH per nm²"], "method": "Plane-wave PAW DFT, on periodic slabs. Learned potentials quenched any glass and proposed the poses and paths, and r²SCAN+rVV10 refined the lowest, so it gives the structures, bond lengths and charges. The other functionals' energies are single points on those structures, with hybrids only where the slab has a gap. A lower pose or path may exist, and only a few sorts of first reaction were searched.", "known_errors": "Such calculations failed our test of whether they predict a measured selectivity. A kinetic rule, which we fixed beforehand, turned their energies into a call of growth on one surface, on the other, or with no selectivity. It was right for 22 of 50 published cases (44%), where always saying “no selectivity” is right for 25. Of the 25 selective cases it got 6 and had 3 backwards, and it called 9 of the other 25 selective. Where all the functionals agreed it was right for 19 of 38. On 24 further cases it got 11, as does that same guess. This tests the slabs, the energies and that rule together, and says nothing of any one energy's accuracy. The simpler comparisons of rates that are given here weren't tested themselves, and neither they nor the methods' agreement should be read as a forecast of whether or where a film grows. Each surface is one small, ideal patch, which is taken to stay as it is. A rate is that of the most reactive site that was found, however scarce, so a face with few such sites can seem as reactive as one with many. Steps, grain boundaries, dirt, later reactions, the precursor's decomposition in the gas and the growth of nuclei are left out, so a ratio of first steps' rates isn't a film's selectivity. This method's transition states missed our check against measurements: r²SCAN+rVV10 put 18 of 19, mostly of small molecules on silicon and metals, lower against the gas than experiments do, and was off by 0.38 eV on average (76% of their mean size, or 3.7 decades in a rate at 250 °C), and rev-vdW-DF2 by 0.30 eV (59%). A second check judged r²SCAN+rVV10's mean errors by pass marks that we fixed beforehand. Its measurements are mostly of small molecules, and its desorptions mostly of weakly bound ones, near 200 K. The 55 free-energy barriers to desorption from metals were 22% off, mostly too high, which passes, but is no better than guessing one value for all (rev-vdW-DF2 was 30% off, mostly too low, and misses). Without Au and Ag r²SCAN+rVV10's error is 32%, which would miss. The 31 on bare oxides and graphite were 18% off, which passes (rev-vdW-DF2 was 29% off, and misses). The 20 prefactors of desorption were 1.5 decades off, mostly too high, which only just passes, but is no better than guessing one value for all. The 16 free-energy barriers to a first reaction on metals were 26% off, mostly too low, which misses (rev-vdW-DF2 was 26% off, mostly too low, and misses). The 14 free-energy barriers to a layer's decomposition on metals were 51% off, mostly too high, which misses, and is no better than guessing one value for all (rev-vdW-DF2 was 50% off, and misses). The worst was four times too high, in a perfect layer that left its fragments no free site, and 3 more layers gave no value. The 10 chances that a precursor reacts at a collision were 4.2 decades off, too high in 8, which misses, and is no better than guessing one value for all (rev-vdW-DF2 was 4.0 decades off, too high in 8, and misses). About half of those references are our estimates from the dose that saturates a face, whereas the calculation is for its best site. The 12 chances that H₂ or CH₄ reacts at a collision with a metal were 1.6 decades off, too high in 12, which passes (rev-vdW-DF2 was 1.0 decades off, too high in 10, and passes). The 43 full layers' densities were 27% off, which misses. On metals the outcome was right for 42 of 43 molecules that react on heating, and 18 of 27 that leave whole, which misses. Another 5 of its slowest cases hadn't ended. No rate was checked for a precursor of Mo, Ru or Hf, on a native oxide, or for any precursor on a layer. The SiO₂ slab isn't in its lowest form. The values here count from the slab as it was prepared, unless they say otherwise.", "definitions": "Energies are electronic ones, in eV, with no zero-point term. A binding energy, a top and a reaction energy count from the surface and the molecule apart, and are negative where they lie lower. A reaction's top is its highest saddle, or what stands in for one, and its products may lie higher still. Its barrier is that top above the whole molecule's bound state, as it's given. No barrier was searched between that state and the gas or a path's start, so the desorption barrier is taken as the binding's size. A reaction's values are those of the site where its path was followed, and its product may lie lower at another. A table of the fastest reaction's rates takes each method's own fastest at each temperature. A star marks what is bound to the surface, and ·H a molecule or ligand that has taken up a hydrogen.", "rates": {"about": "Rates are by transition-state theory, from each named method's energies on r²SCAN+rVV10's structures, with a value for each temperature. The spread is the range of the methods' logarithms. rev-vdW-DF2 and optB88-vdW are close kin, so their agreement shows little. Gases are ideal, with their translation, rigid rotation, symmetry number and spin. Calculated vibrations are r²SCAN+rVV10's harmonic ones, of the whole molecule and of the surface's light atoms that it engages. A small imaginary one counts as real, and any under 50 cm⁻¹ is raised to that. Estimated vibrations come from a rule of ours, which turns a gas's rigid motions into soft vibrations and is fitted to calculated ones, so their prefactors are only typical ones. On 919 calculated states, most of them outside that fit, it misses the free energy's thermal part by 12% on average (about 13-fold in a rate at 280 °C), and by far more with bulky ligands, so it's shifted to match a like calculated state where there is one. Where H₂ meets a precursor's fragment, the estimate for a top or an added product is instead the median of the like calculated ones, which misses those by 7% on average. Every site is taken to cover 0.2 nm², to match the calculated one, to ignore its neighbours and to trap each molecule that strikes it while it's empty. Desorption follows from that by detailed balance. “At once” marks a constant over kT/h, about 10¹³ s⁻¹, where this theory fails and no spread is given. A reaction's rate is how fast an unreacted site is converted for good, if that were its only reaction. A product can fall back until its by-product leaves, or until a further step uses it up, which is assumed to take a second. Only the time that a site spends unreacted is counted, so a rate can exceed that step's. A reaction with no barrier, whose product lies below the bound molecule, is taken straight from the gas, with no wait as that molecule, so its rate is an upper limit. An H atom that splits off an arriving molecule on a metal is assumed not to return. The rate includes the wait for a molecule, so it can't exceed the collisions, and methods that all reach that limit may still differ on the barrier. Tunnelling, other conformers and a weakly bound molecule's free gliding are left out, so the spread isn't the whole error. These are single steps on an ideal face, and not rates of growth.", "celsius": [250, 400, 550], "pressures_Pa": {"precursor": 10, "co-reactant": 100}}, "surfaces": {"O-covered Ru": {"is": "Ru(0001), with a quarter layer of O in hcp hollows (2×2)", "work_function_eV": {"r²SCAN+rVV10": 5.29}}, "SiO₂": {"is": "amorphous SiO₂ with 4.1 OH per nm²", "note": "This is one patch of 1.5 nm² of one glass, whose sites differ from each other and from other patches'. It has strained small rings, and hollows about 5 Å deep.", "slab's_band_edges_from_the_vacuum_eV": {"r²SCAN+rVV10": {"highest_filled": -8.15, "lowest_empty": -1.93}, "HSE06-D3(BJ)": {"highest_filled": -9.09, "lowest_empty": -1.75}}}}, "precursor_on_the_clean_surfaces": {"O-covered Ru": {"cell": "1.01 nm², 68 atoms before the gas, 3×3 k-points and 540 eV", "whole_molecule": {"held_by": "1 bond between its Mo and the face's O, 1 bond between its Mo and the face's Ru, 3 bonds between its Cl and the face's Ru and 1 bond between its O and the face's Ru", "shortest_distances_Å": {"its Mo to the face's O": 2.06, "its Mo to the face's Ru": 2.78, "its Cl to the face's Ru": 2.44}, "its_most_stretched_bond": "Mo–Cl, by 16%", "bader_charge_of_the_bound_molecule_e": -0.66, "binding_energy_eV": {"r²SCAN+rVV10": -3.51, "rev-vdW-DF2": -2.95, "optB88-vdW": -2.97, "spread": "0.56 eV (16%)"}, "vibrations": "calculated", "desorption": {"log10_prefactor_per_second_at_400_C": 17.8, "log10_rate_constant_per_second": {"r²SCAN+rVV10": [-14.8, -7.5, -2.9], "rev-vdW-DF2": [-9.4, -3.3, 0.5], "optB88-vdW": [-9.5, -3.4, 0.4], "spread": [5.4, 4.2, 3.4]}}}, "fastest_reaction_by_r²SCAN+rVV10_at_400_C": {"equation": "MoOCl₄ → MoOCl₃* + Cl*", "doubts": ["Some of these results are doubtful; see the notes after them."], "sort": "scission of its Mo–Cl bond", "bader_charge_of_the_gas's_atoms_at_its_end_e": -0.66, "reaction_energy_eV": {"r²SCAN+rVV10": -4.34, "rev-vdW-DF2": -3.66, "optB88-vdW": -3.66, "spread": "0.68 eV (16%)"}, "vibrations": "calculated", "notes_on_the_results": {"doubts": ["No barrier was found on the path to its product, so its rate is an upper limit.", "Its reaction energy is that of a lower form of the product, to which no way was calculated."]}}, "log10_rate_of_the_fastest_reaction_per_site_per_second": {"r²SCAN+rVV10": [4.2, 4.1, 4.1], "rev-vdW-DF2": [4.2, 4.1, 4.1], "optB88-vdW": [4.2, 4.1, 4.1], "spread": [0.0, 0.0, 0.0]}, "other_reactions": [{"equation": "MoOCl₄ → MoCl₄* + O*", "doubts": ["Some of these results are doubtful; see the notes after them."], "r²SCAN+rVV10": {"top_eV": -2.85, "reaction_energy_eV": -3.34}, "notes_on_the_results": {"doubts": ["At 400 °C its product mostly falls back.", "One of its bonds parts where no saddle was located, so its saddle is that of another stage."]}}]}, "SiO₂": {"cell": "1.45 nm², 101 atoms before the gas, 1×1 k-points and 540 eV", "whole_molecule": {"held_by": "1 bond between its Mo and the face's O and 1 hydrogen bond between its Cl and the face's H", "shortest_distances_Å": {"its Mo to the face's O": 2.42, "its Cl to the face's H": 2.36}, "its_most_stretched_bond": "Mo–Cl, by 4%", "bader_charge_of_the_bound_molecule_e": -0.02, "binding_energy_eV": {"r²SCAN+rVV10": -0.96, "rev-vdW-DF2": -0.78, "optB88-vdW": -0.95, "HSE06-D3(BJ)": -0.97, "ωB97M-V": -0.99, "spread": "0.21 eV (22%)"}, "vibrations": "calculated", "desorption": {"log10_prefactor_per_second_at_400_C": 17.2, "log10_rate_constant_per_second": {"r²SCAN+rVV10": [9.2, 11.0, 12.1], "rev-vdW-DF2": [10.9, 12.3, 13.2], "optB88-vdW": [9.3, 11.0, 12.1], "HSE06-D3(BJ)": [9.0, 10.9, 12.0], "ωB97M-V": [8.9, 10.7, 11.9], "spread": [2.0, 1.6, 1.3]}}}, "fastest_reaction_by_r²SCAN+rVV10_at_400_C": {"equation": "O–H* + MoOCl₄ → O–MoOCl₃* + HCl", "doubts": ["Some of these results are doubtful; see the notes after them."], "sort": "exchange of its Cl with the face's O–H", "lengths_at_its_top_Å": {"O–Mo, forming": 3.18}, "barrier_eV": {"r²SCAN+rVV10": 0.66, "rev-vdW-DF2": 0.58, "optB88-vdW": 0.61, "HSE06-D3(BJ)": 0.63, "ωB97M-V": 0.68, "spread": "0.10 eV (15%)"}, "top_eV": {"r²SCAN+rVV10": -0.3, "rev-vdW-DF2": -0.2, "optB88-vdW": -0.33, "HSE06-D3(BJ)": -0.34, "ωB97M-V": -0.31, "spread": "0.14 eV (47%)"}, "reaction_energy_with_the_by_product_in_the_gas_eV": {"r²SCAN+rVV10": 0.03, "rev-vdW-DF2": 0.08, "optB88-vdW": -0.03, "HSE06-D3(BJ)": -0.04, "ωB97M-V": -0.06, "spread": "0.14 eV"}, "the_same_with_the_product_settled_to_a_lower_form_which_the_rates_do_not_use_eV": {"r²SCAN+rVV10": -0.5, "rev-vdW-DF2": -0.35, "optB88-vdW": -0.5, "HSE06-D3(BJ)": -0.54, "ωB97M-V": -0.63, "spread": "0.28 eV (56%)"}, "desorption_barrier_of_the_by_product_eV": {"r²SCAN+rVV10": 0.5, "rev-vdW-DF2": 0.4, "optB88-vdW": 0.44, "HSE06-D3(BJ)": 0.42, "ωB97M-V": 0.36, "spread": "0.14 eV (28%)"}, "vibrations": "calculated", "log10_prefactor_per_second_at_400_C": 13.0, "notes_on_the_results": {"doubts": ["Its top is that of an earlier step, on the one way that DFT traced back from its path's start, and another way might be lower."]}}, "log10_rate_of_the_fastest_reaction_per_site_per_second": {"r²SCAN+rVV10": [1.4, 1.0, 0.8], "rev-vdW-DF2": [0.5, 0.3, 0.2], "optB88-vdW": [1.8, 1.3, 1.0], "HSE06-D3(BJ)": [1.9, 1.4, 1.1], "ωB97M-V": [1.6, 1.1, 0.9], "spread": [1.4, 1.1, 0.9]}, "other_reactions": [{"equation": "O–H* + MoOCl₄ → O–MoCl₄(OH)*", "doubts": ["Some of these results are doubtful; see the notes after them."], "r²SCAN+rVV10": {"top_eV": -0.11, "reaction_energy_eV": -0.13}, "notes_on_the_results": {"doubts": ["At 400 °C its product mostly falls back.", "Its product is only a shoulder just past the saddle, and no settled form of it was found."]}}]}}, "co_reactant_on_the_clean_surface": {"O-covered Ru": {"cell": "1.01 nm², 68 atoms before the gas, 3×3 k-points and 540 eV", "whole_molecule": {"held_by": "2 bonds between its H and the face's Ru", "shortest_distances_Å": {"its H to the face's Ru": 1.75}, "its_most_stretched_bond": "H–H, by 18%", "bader_charge_of_the_bound_molecule_e": -0.02, "binding_energy_eV": {"r²SCAN+rVV10": -0.7, "rev-vdW-DF2": -0.54, "optB88-vdW": -0.46, "spread": "0.24 eV (34%)"}, "vibrations": "calculated", "desorption": {"log10_prefactor_per_second_at_400_C": 14.7, "log10_rate_constant_per_second": {"r²SCAN+rVV10": [8.7, 10.0, 10.9], "rev-vdW-DF2": [10.3, 11.3, 11.9], "optB88-vdW": [11.0, 11.9, 12.4], "spread": [2.3, 1.9, 1.5]}}}, "fastest_reaction_by_r²SCAN+rVV10_at_400_C": {"equation": "H₂ → H* + H*, on the face's metal atoms", "doubts": ["Some of these results are doubtful; see the notes after them."], "sort": "scission of its H–H bond on the face's metal atoms", "lengths_at_its_top_Å": {"H–H, parting": 1.23}, "bader_charge_of_the_gas's_atoms_at_its_end_e": -0.46, "barrier_eV": {"r²SCAN+rVV10": 0.09, "rev-vdW-DF2": 0.1, "optB88-vdW": 0.14, "spread": "0.05 eV"}, "top_eV": {"r²SCAN+rVV10": -0.61, "rev-vdW-DF2": -0.44, "optB88-vdW": -0.32, "spread": "0.29 eV (48%)"}, "reaction_energy_eV": {"r²SCAN+rVV10": -0.86, "rev-vdW-DF2": -0.68, "optB88-vdW": -0.55, "spread": "0.31 eV (36%)"}, "vibrations": "calculated", "log10_prefactor_per_second_at_400_C": 12.9, "notes_on_the_results": {"doubts": ["By r²SCAN+rVV10 at 400 °C its H could return within a second, so its rate holds only if that H is carried off.", "Its reaction energy is that of a lower form of the product, to which no way was calculated."]}}, "log10_rate_of_the_fastest_reaction_per_site_per_second": {"r²SCAN+rVV10": [6.2, 6.2, 6.1], "rev-vdW-DF2": [6.2, 6.1, 6.0], "optB88-vdW": [6.2, 6.0, 5.8], "spread": [0.0, 0.2, 0.3]}, "other_reactions": [{"equation": "H₂ → H* + H*, with one H going to the face's O", "doubts": ["Some of these results are doubtful; see the notes after them."], "r²SCAN+rVV10": {"top_eV": 0.56, "reaction_energy_eV": -0.44}, "notes_on_the_results": {"doubts": ["At 400 °C its product mostly falls back.", "Its reaction energy is that of a lower form of the product, to which no way was calculated."]}}]}}, "co_reactant_on_what_the_precursor_leaves_at_250_C": {"SiO₂": {"the_fragment": "It's the product of O–H* + MoOCl₄ → O–MoOCl₃* + HCl. The fragment is taken as given. By r²SCAN+rVV10 at 250 °C and 10 Pa it forms at 10^1.4 s⁻¹ for each site. That first reaction has doubts of its own. An atom that is called the face's may be the fragment's.", "cell": "1.45 nm², 105 atoms before the gas, 1×1 k-points and 540 eV", "whole_molecule": {"held_by": "no bond or hydrogen bond, going by distances", "shortest_distances_Å": {"its H to the face's Cl": 3.47}, "bader_charge_of_the_bound_molecule_e": 0.0, "binding_energy_eV": {"r²SCAN+rVV10": -0.02, "rev-vdW-DF2": -0.02, "optB88-vdW": -0.03, "HSE06-D3(BJ)": -0.04, "ωB97M-V": -0.03, "spread": "0.02 eV"}, "vibrations": "calculated", "desorption": {"log10_prefactor_per_second_at_400_C": 11.1, "log10_rate_constant_per_second": {"r²SCAN+rVV10": [12.0, 11.8, 11.6], "rev-vdW-DF2": [11.9, 11.8, 11.6], "optB88-vdW": [11.9, 11.7, 11.6], "HSE06-D3(BJ)": [11.8, 11.7, 11.5], "ωB97M-V": [11.9, 11.7, 11.6], "spread": [0.2, 0.1, 0.1]}}}, "fastest_reaction_by_r²SCAN+rVV10_at_400_C": {"equation": "MoOCl₃* + H₂ → MoHOCl₂* + HCl", "sort": "transfer of its hydrogen to the fragment's Cl", "lengths_at_its_top_Å": {"H–H, parting": 0.79, "H–Cl, forming": 2.05, "Mo–H, forming": 2.06}, "barrier_eV": {"r²SCAN+rVV10": 1.24, "rev-vdW-DF2": 1.26, "optB88-vdW": 1.28, "HSE06-D3(BJ)": 1.26, "ωB97M-V": 1.21, "spread": "0.07 eV (6%)"}, "top_eV": {"r²SCAN+rVV10": 1.21, "rev-vdW-DF2": 1.24, "optB88-vdW": 1.25, "HSE06-D3(BJ)": 1.22, "ωB97M-V": 1.18, "spread": "0.07 eV (6%)"}, "reaction_energy_with_the_by_product_in_the_gas_eV": {"r²SCAN+rVV10": 1.04, "rev-vdW-DF2": 1.02, "optB88-vdW": 1.09, "HSE06-D3(BJ)": 0.84, "ωB97M-V": 0.74, "spread": "0.35 eV (34%)"}, "desorption_barrier_of_the_by_product_eV": {"r²SCAN+rVV10": 0.39, "rev-vdW-DF2": 0.35, "optB88-vdW": 0.45, "HSE06-D3(BJ)": 0.42, "ωB97M-V": 0.39, "spread": "0.10 eV (26%)"}, "vibrations": "calculated", "log10_prefactor_per_second_at_400_C": 8.9}, "log10_rate_of_the_fastest_reaction_per_site_per_second": {"r²SCAN+rVV10": [-8.8, -6.0, -4.2], "rev-vdW-DF2": [-9.0, -6.2, -4.3], "optB88-vdW": [-9.1, -6.2, -4.4], "HSE06-D3(BJ)": [-8.8, -6.0, -4.2], "ωB97M-V": [-8.5, -5.8, -4.0], "spread": [0.6, 0.4, 0.4]}, "other_reactions": [{"equation": "MoOCl₃* + H₂ → MoHCl₃(OH)*", "r²SCAN+rVV10": {"top_eV": 2.19, "reaction_energy_eV": 1.09}, "notes_on_the_results": {"doubts": ["At 400 °C its product mostly falls back."]}}]}}, "comparison": {"about": "These are calculated steps on ideal slabs, and no forecast of whether or where a film grows, even where the methods agree. A rule that we built on such steps called 22 of 50 published cases of selective deposition rightly (44%), where always saying “no selectivity” gets 25. What follows comes from the same states as the rates above. The precursor's uptake is how often an empty site gains it for at least a second. Where the bound molecule stays that long, every collision is assumed to count, less any that a calculated saddle before that state turns back. Otherwise it's the collisions times the chance of its likeliest reaction that leaves its central atom there. It has a range where a product can fall back or carry that atom off, or where the whole molecule, if it ignored its neighbours, would fill most sites but leaves within a second, as the further step that uses that state up takes a second or no time. Where r²SCAN+rVV10 has a by-product leave within that second, its calculated exit is the further step, and gives no range.", "log10_of_the_precursor's_uptake_on_O-covered Ru_over_that_on_SiO₂": {"r²SCAN+rVV10": [2.7, 3.1, 3.3], "rev-vdW-DF2": [3.6, 3.8, 3.8], "optB88-vdW": [2.4, 2.8, 3.0], "spread": [1.2, 1.0, 0.8]}, "at_400_C": "By r²SCAN+rVV10, on O-covered Ru the precursor binds by 3.5 eV and stays, and is assumed to be taken up at every collision, which is an upper limit, as any barrier on its way in is left out. On SiO₂ the precursor is taken up by reacting (O–H* + MoOCl₄ → O–MoOCl₃* + HCl), at about 10^1 s⁻¹. On SiO₂ that reaction may have an easier way than the one that is given, so the rate may be too low. Its calculated uptake is at least tenfold faster on O-covered Ru by all 3 methods. It's over 1 s⁻¹ on both by all 3 methods."}, "run_times": {"about": "Measured hours of all the calculations that this pair draws on, most of which other records share. A card is a GPU.", "programs": ["dft", "dft", "PET-MAD-S 1.6.0", "simple-dftd3 1.7"], "r²SCAN+rVV10": {"core_hours": 465.81}, "rev-vdW-DF2": {"core_hours": 52.53}, "optB88-vdW": {"core_hours": 28.68}, "HSE06-D3(BJ)": {"core_hours": 8.16, "card_hours": 0.06}, "ωB97M-V": {"core_hours": 15.48, "card_hours": 0.13}, "searches, and other runs": {"core_hours": 166.55, "card_hours": 0.1}}}